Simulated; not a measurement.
{"material": "TlMo3Te3", "space_group": "P6_3/m (176)", "method": "Plane-wave PAW DFT in our DFT code, on a perfect, fully ordered crystal, which may really be disordered, or stable only at another pressure or temperature. The main method, r²SCAN, relaxed it at 0 K within its space group, and searched its primitive cell for a lower electronic or magnetic state. Its Fermi surface is in r²SCAN, PBEsol, LAK (the meta-GGA of Lebeda, Aschebrock and Kümmel), HSE06 and r²SCAN with spin–orbit coupling, all from that structure and any moments, with no further search. Spin–orbit coupling is left out unless it's named. The interpolated bands were cut into sheets at a row of energies, for a thermal mean at 295 K, and Chambers's formula was summed over the electrons' semiclassical orbits on them, without magnetic breakdown. Except in any section on phonons, the scattering isn't calculated. Every state is assumed to have either the same mean free path λ or the same relaxation time, whose size then cancels from the weak-field Hall coefficient. In r²SCAN with spin–orbit coupling the sheets are the program's coarser ones, since the run with the usual ones failed. The Hall tensors for assumed scattering in r²SCAN, PBEsol, LAK, HSE06 and r²SCAN with spin–orbit coupling, at 295 and 0 K, and any bands' parts of them, come instead from further runs, in which our own code summed the weak-field limit of Chambers's formula over the sheets' triangles, with no orbits. Those sheets were cut at the usual accuracy.", "definitions": "The Hall tensor R is that of E = (R B) × J, and is negative for electrons. Its mean is a third of its trace. The Hall density is 1/|eR|, from that mean, and counts the carriers only for a single round pocket. ρλ is the resistivity times an equal path, and its mean is that of the mean conductivity. The Hall mobility is the size of the mean R over the mean resistivity, so in an anisotropic metal it mixes directions. It's left out where the anisotropy is extreme, or puts it above the mobility for every choice of axes. The ballistic conductance is per area of the named plane. x lies along a, y in the plane of a and b, and z at right angles to both.", "tests": "Our tests, as shares of a Hall tensor's largest component (or of 0.5e-10 m³/C, if that is more), for assumed scattering: in the main method, finer meshes and sheets moved about 4,000 metals' tensors at 0 K by a median 0.3%, about one in 100 by over 10%, and the worst by 56%. Our own sum over the triangles stands in for the orbits where the usual sheets failed, where ρλ differs over tenfold between directions, or where the tensors at 0 and 295 K lie very far apart. In PBEsol, VASP with BoltzTraP2 repeated 131 cells of up to 8 atoms within a median 2.5% for equal paths and 5% for equal times, though a tenth were over about 20% off, and the worst 73%. The finer settings moved the mean transverse magnetoresistance at 100 T nm by a median 0.3% of itself and up to 20%, where it's over 0.001%. HSE06's k-mesh is twice as coarse as the others', and neither it nor the phonons' meshes were tested.", "lab_check": "Our Hall coefficients missed their lab check, which was fixed beforehand for equal paths. In 15 nonmagnetic compounds at room temperature, two of them silicides and none an aluminide, the main method's differed from the measured ones by a median 59%, with one sign wrong, and 5 of 14 elements' signs were wrong too. For equal times the compounds' differed by 57%, with no sign wrong. With the phonons' own scattering they differed by 39%, with no sign wrong, in the 14 that gave a value. Most of the measurements are of films or were read off figures, and three doubtful ones were left out. Other studies of three of our worst misses, which we looked for only afterwards, differ from those used by up to tenfold and lie nearer to ours, so these figures may overstate our errors up to twofold.", "doubts": ["Dispersion may matter to its structure, and was left out, so any weakly bound layers or chains may lie too far apart.", "Some of these results are doubtful; see the notes after them."], "with_the_phonons'_scattering": "Its phonons weren't calculated, so its stability is unchecked too.", "Hall_coefficient_at_295_K_for_assumed_scattering_1e-10_m3_C": {"r²SCAN": {"equal_mean_free_paths": {"field along a": -0.279, "field along c": -1390.0, "mean": -463.0}, "equal_relaxation_times": {"field along a": 34.5, "field along c": -1340.0, "mean": -423.0}}, "PBEsol": {"equal_mean_free_paths": {"field along a": 1.28, "field along c": -802.0, "mean": -267.0}, "equal_relaxation_times": {"field along a": 51.9, "field along c": -732.0, "mean": -209.0}}, "LAK": {"equal_mean_free_paths": {"field along a": 1.99, "field along c": -1580.0, "mean": -524.0}, "equal_relaxation_times": {"field along a": 22.4, "field along c": -1550.0, "mean": -500.0}}, "HSE06": {"equal_mean_free_paths": {"field along a": 2.77, "field along c": -1760.0, "mean": -585.0}, "equal_relaxation_times": {"field along a": 20.6, "field along c": -1710.0, "mean": -558.0}}, "r²SCAN with spin–orbit coupling": {"equal_mean_free_paths": {"field along a": -161.0, "field along c": -1120.0, "mean": -482.0}, "equal_relaxation_times": {"field along a": -37.7, "field along c": -1170.0, "mean": -414.0}}}, "its_mean_for_equal_paths": {"sign": "All 5 methods with a value have it negative, though they share that assumption.", "range_across_methods_1e-10_m3_C": 318.0, "as_percent_of_their_mean_size": 69.0}, "from_that_mean": {"r²SCAN": {"sign": "as of electrons", "Hall_density_1e22_per_cm3": 0.0135, "Hall_density_per_atom": 0.0036}, "PBEsol": {"sign": "as of electrons", "Hall_density_1e22_per_cm3": 0.0234, "Hall_density_per_atom": 0.00626}, "LAK": {"sign": "as of electrons", "Hall_density_1e22_per_cm3": 0.0119, "Hall_density_per_atom": 0.00318}, "HSE06": {"sign": "as of electrons", "Hall_density_1e22_per_cm3": 0.0107, "Hall_density_per_atom": 0.00286}, "r²SCAN with spin–orbit coupling": {"sign": "as of electrons", "Hall_density_1e22_per_cm3": 0.0129, "Hall_density_per_atom": 0.00346}}, "by_band_in_r²SCAN_for_equal_paths": {"about": "The bands near the Fermi level, upwards in energy, but for those with next to no part. Two that a screw axis sticks together on a face of the zone count as one.", "bands": [{"percent_of_the_conductivity": 100.0, "part_of_the_mean_Hall_coefficient_1e-10_m3_C": -455.0}, {"percent_of_the_conductivity": 0.0, "part_of_the_mean_Hall_coefficient_1e-10_m3_C": -8.23}]}, "magnetoresistance": {"about": "The rise of the resistivity in a field, in % and to no finer than 0.001, for equal paths. It depends only on the field times the path. A mean is over fields and currents along x, y and z. These values have no lab check.", "transverse_mean": {"r²SCAN": {"100 T nm": 0.8, "1000 T nm": 58.0}, "PBEsol": {"100 T nm": 0.84, "1000 T nm": 58.0}, "LAK": {"100 T nm": 0.73, "1000 T nm": 57.0}, "HSE06": {"100 T nm": 0.72, "1000 T nm": 56.0}, "r²SCAN with spin–orbit coupling": {"100 T nm": 5.0, "1000 T nm": 76.0}}, "longitudinal_mean": {"r²SCAN": {"100 T nm": 0.5, "1000 T nm": 30.0}, "PBEsol": {"100 T nm": 0.52, "1000 T nm": 29.0}, "LAK": {"100 T nm": 0.48, "1000 T nm": 30.0}, "HSE06": {"100 T nm": 0.48, "1000 T nm": 30.0}, "r²SCAN with spin–orbit coupling": {"100 T nm": 4.0, "1000 T nm": 20.0}}, "in_r²SCAN_at_100_T_nm": {"field along x": {"current along x": 0.75, "current along y": 2.3, "current along z": 0.002}, "field along y": {"current along x": 2.3, "current along y": 0.76, "current along z": 0.002}, "field along z": {"current along x": 0.092, "current along y": 0.093, "current along z": 0.0}}}, "Fermi_surface": {"r²SCAN": {"rho_lambda_1e-16_ohm_m2": {"along a": 6260.0, "along c": 53.0, "mean": 156.0}, "mean_speed_1e5_m_s": 7.14, "ballistic_conductance_1e15_S_m2": {"(0001)": 0.0951, "(10-10)": 0.00608, "(11-20)": 0.0062, "(10-11)": 0.0835}}, "PBEsol": {"rho_lambda_1e-16_ohm_m2": {"along a": 1940.0, "along c": 53.6, "mean": 152.0}, "mean_speed_1e5_m_s": 6.06, "ballistic_conductance_1e15_S_m2": {"(0001)": 0.0957, "(10-10)": 0.0109, "(11-20)": 0.0111, "(10-11)": 0.084}}, "LAK": {"rho_lambda_1e-16_ohm_m2": {"along a": 8730.0, "along c": 52.9, "mean": 157.0}, "mean_speed_1e5_m_s": 7.3, "ballistic_conductance_1e15_S_m2": {"(0001)": 0.0951, "(10-10)": 0.00521, "(11-20)": 0.00531, "(10-11)": 0.0834}}, "HSE06": {"rho_lambda_1e-16_ohm_m2": {"along a": 11000.0, "along c": 52.9, "mean": 157.0}, "mean_speed_1e5_m_s": 8.37, "ballistic_conductance_1e15_S_m2": {"(0001)": 0.095, "(10-10)": 0.00464, "(11-20)": 0.00473, "(10-11)": 0.0834}}, "r²SCAN with spin–orbit coupling": {"rho_lambda_1e-16_ohm_m2": {"along a": 4240.0, "along c": 58.9, "mean": 172.0}, "mean_speed_1e5_m_s": 6.28, "ballistic_conductance_1e15_S_m2": {"(0001)": 0.086, "(10-10)": 0.00688, "(11-20)": 0.00699, "(10-11)": 0.0755}}}, "at_0_K": {"Hall_coefficient_1e-10_m3_C": {"r²SCAN": {"equal_mean_free_paths": {"field along a": 3.79, "field along c": -1420.0, "mean": -472.0}, "equal_relaxation_times": {"field along a": 34.1, "field along c": -1350.0, "mean": -426.0}}, "PBEsol": {"equal_mean_free_paths": {"field along a": 7.33, "field along c": -885.0, "mean": -290.0}, "equal_relaxation_times": {"field along a": 53.0, "field along c": -744.0, "mean": -213.0}}, "LAK": {"equal_mean_free_paths": {"field along a": 3.12, "field along c": -1600.0, "mean": -530.0}, "equal_relaxation_times": {"field along a": 21.9, "field along c": -1550.0, "mean": -502.0}}, "HSE06": {"equal_mean_free_paths": {"field along a": 2.77, "field along c": -1760.0, "mean": -585.0}, "equal_relaxation_times": {"field along a": 20.3, "field along c": -1720.0, "mean": -559.0}}, "r²SCAN with spin–orbit coupling": {"equal_mean_free_paths": {"field along a": 48.5, "field along c": -1260.0, "mean": -389.0}, "equal_relaxation_times": {"field along a": -18.1, "field along c": -1220.0, "mean": -418.0}}}, "largest_change_of_a_component_with_finer_meshes_and_sheets_in_r²SCAN": {"equal_mean_free_paths": {"1e-10_m3_C": 1.0, "percent_of_the_largest_component": 0.1}, "equal_relaxation_times": {"1e-10_m3_C": 1.0, "percent_of_the_largest_component": 0.1}}}, "copper_calculated_likewise": {"Hall_coefficient_at_295_K_1e-10_m3_C": {"with_the_phonons'_scattering": {"r²SCAN": -0.399, "PBEsol": -0.389, "RPBE": -0.477}, "equal_mean_free_paths": {"r²SCAN": -0.357, "PBEsol": -0.358, "LAK": -0.35, "HSE06": -0.375}, "equal_relaxation_times": {"r²SCAN": -0.452, "PBEsol": -0.453, "LAK": -0.444, "HSE06": -0.472}}, "transverse_magnetoresistance_at_100_T_nm_percent": {"r²SCAN": 0.027, "PBEsol": 0.027, "LAK": 0.027, "HSE06": 0.028}}, "structure_in_r²SCAN": {"conventional_cell": {"lengths_A": [9.7028, 9.7028, 4.5929], "angles_deg": [90.0, 90.0, 120.0]}, "primitive_vectors_A": [[9.7028, 0.0, 0.0], [-4.8514, 8.4029, 0.0], [0.0, 0.0, 4.5929]], "fractional_sites": [["Tl", 0.3333, 0.6667, 0.25], ["Tl", 0.6667, 0.3333, 0.75], ["Mo", 0.0273, 0.1687, 0.25], ["Mo", 0.8313, 0.8587, 0.25], ["Mo", 0.1413, 0.9727, 0.25], ["Mo", 0.9727, 0.8313, 0.75], ["Mo", 0.1687, 0.1413, 0.75], ["Mo", 0.8587, 0.0273, 0.75], ["Te", 0.3624, 0.3035, 0.25], ["Te", 0.6965, 0.0589, 0.25], ["Te", 0.9411, 0.6376, 0.25], ["Te", 0.6376, 0.6965, 0.75], ["Te", 0.3035, 0.9411, 0.75], ["Te", 0.0589, 0.3624, 0.75]]}, "notes_on_the_results": {"doubts": ["In r²SCAN, PBEsol, LAK, HSE06 and r²SCAN with spin–orbit coupling its Fermi surface is small, so a slight shift of its bands or slight doping could change these values greatly.", "In HSE06 the program found a gap on its coarse mesh, and warned that it may be false.", "For a field along at least one axis, the Hall coefficient's sign depends on the scattering.", "In r²SCAN its ρλ differs 120-fold between directions, so a polycrystal's Hall coefficient can lie far from this mean.", "In r²SCAN, PBEsol, LAK, HSE06 and r²SCAN with spin–orbit coupling it conducts so poorly in some direction that the Hall components with the current or the Hall voltage along it, and so their mean, may be numerically unsure."]}, "run_times": ["r²SCAN relaxation of the crystal, with a search for lower electronic states, in our DFT code (14 atoms): 163 s on 32 vCPUs (AMD EPYC).", "r²SCAN Fermi sheets at 0 K, with their orbits in a magnetic field, in our DFT code, 2 runs (14 atoms): 63 to 92 s each on 16 vCPUs (Intel Xeon).", "r²SCAN Fermi sheets at 295 K, with their orbits in a magnetic field, in our DFT code (14 atoms): 50 s on 16 vCPUs (Intel Xeon).", "PBEsol Fermi sheets at 295 K, with their orbits in a magnetic field, in our DFT code (14 atoms): 32 s on 16 vCPUs (Intel Xeon).", "PBEsol Fermi sheets at 0 K, with their orbits in a magnetic field, in our DFT code (14 atoms): 22 s on 16 vCPUs (AMD EPYC).", "LAK Fermi sheets at 295 K, with their orbits in a magnetic field, in our DFT code (14 atoms): 37 s on 16 vCPUs (AMD EPYC).", "LAK Fermi sheets at 0 K, with their orbits in a magnetic field, in our DFT code (14 atoms): 51 s on 16 vCPUs (Intel Xeon).", "HSE06 Fermi sheets at 295 K, with their orbits in a magnetic field, in our DFT code (14 atoms): 99 s on 16 vCPUs (AMD EPYC).", "HSE06 Fermi sheets at 0 K, with their orbits in a magnetic field, in our DFT code (14 atoms): 372 s on 16 vCPUs (Intel Xeon).", "r²SCAN with spin–orbit coupling Fermi sheets at 295 K, with their orbits in a magnetic field, in our DFT code, in which at least one calculation stopped for want of memory: 397 s on 16 vCPUs (AMD EPYC).", "r²SCAN with spin–orbit coupling Fermi sheets at 295 K, with their orbits in a magnetic field, in our DFT code (14 atoms): 738 s on 16 vCPUs (Intel Xeon).", "r²SCAN with spin–orbit coupling Fermi sheets at 0 K, with their orbits in a magnetic field, in our DFT code (14 atoms): 240 s on 16 vCPUs (AMD EPYC 9755).", "r²SCAN Fermi sheets at 295 K, for the sum over their triangles, in our DFT code (14 atoms): 230 s on 16 vCPUs (Intel Xeon).", "PBEsol Fermi sheets at 295 K, for the sum over their triangles, in our DFT code (14 atoms): 112 s on 16 vCPUs (Intel Xeon).", "LAK Fermi sheets at 295 K, for the sum over their triangles, in our DFT code (14 atoms): 103 s on 16 vCPUs (AMD EPYC).", "HSE06 Fermi sheets at 295 K, for the sum over their triangles, in our DFT code (14 atoms): 245 s on 16 vCPUs (AMD EPYC).", "r²SCAN with spin–orbit coupling Fermi sheets at 295 K, for the sum over their triangles, in our DFT code (14 atoms): 1,525 s on 16 vCPUs (Intel Xeon).", "r²SCAN Fermi sheets at 0 K, for the sum over their triangles, in our DFT code (14 atoms): 61 s on 16 vCPUs (Intel Xeon)."]}